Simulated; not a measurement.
{"formula": "Ca2Pd2Pt2As3", "space_group": "I-4m2", "property": "electric field gradients and quadrupole couplings", "method": {"name": "r²SCAN", "program": "dft", "known_error": "In our tests on 74 crystals, 83 quadrupole couplings of various elements lay typically 10% from the measured ones, and within 25% four times in five, though small ones can be far off."}, "notes": ["The gradients are for atoms at rest. Vzz is the tensor's principal value of largest size. A coupling is the size of eQVzz/h, for the isotope's tabulated quadrupole moment Q (Stone, IAEA, INDC(NDS)-0833, 2021). A site's number counts its element's sites in the structure's order.", "Spin–orbit coupling is left out, which can move the gradients at and beside Pt. In our tests it moved some heavy elements' by next to nothing, and Bi's in Bi₂Se₃ by over half."], "caution": "Some of these results are doubtful; see the notes after them.", "values": {"sites": {"Ca": {"Vzz_1e21_V_per_m2": -0.3, "asymmetry": 0.13, "isotope": "43Ca", "quadrupole_coupling_size_MHz": 0.3, "highest_NQR_line_MHz": 0.064}, "Pd": {"Vzz_1e21_V_per_m2": null}, "Pt": {"Vzz_1e21_V_per_m2": null}, "As1": {"Vzz_1e21_V_per_m2": 6.03, "asymmetry": 0.0, "Vzz_axis": "along c", "isotope": "75As", "quadrupole_coupling_size_MHz": 45.4, "highest_NQR_line_MHz": 22.7}, "As2": {"Vzz_1e21_V_per_m2": 4.68, "asymmetry": 0.47, "Vzz_axis": "along c (towards a neighbouring Pt)", "isotope": "75As", "quadrupole_coupling_size_MHz": 35.2, "highest_NQR_line_MHz": 18.2}}}, "structure": {"cell": {"a": 4.203, "c": 20.091}, "sites": [["Ca", "4e", 0, 0, 0.1295], ["Pd", "4f", 0, 0.5, 0.4995], ["Pt", "4e", 0, 0, 0.3075], ["As", "2c", 0, 0.5, 0.25], ["As", "4e", 0, 0, 0.4266]], "relaxed_in": "r²SCAN", "starting_structure": "a calculated one, made by putting other elements into a structure from the Materials Project or the Crystallography Open Database and relaxing it with the learned potential PET-OMat"}, "ground_state": {"method": "r²SCAN", "program": "dft", "energy_above_hull_meV_per_atom": 5, "magnetic_order": "none"}, "notes_on_the_results": {"notes": ["In 10²¹ V/m², Vzz comes out as +4.78 (asymmetry 0.75) at Pd and +28.9 (asymmetry 0.48) at Pt. That isn't given as a value, since it's what is left of large parts that cancel, on which our codes have disagreed.", "By Löwdin's projections, As1's p orbital along the axis of Vzz holds 1.22 electrons, and the two across it 1.30 each on average; As2's p orbital along the axis of Vzz holds 1.15 electrons, and the two across it 1.30 each on average. These counts move charge from anions to cations, so they compare only between sites with like neighbours, and to about 0.03 electron. In our tests an imbalance of under 0.2 electron followed the gradient poorly.", "At Ca, a coarser mesh of k-points may change the gradient by up to a quarter, or by 0.04 × 10²¹ V/m² where it is small."]}, "run_times": {"this_property": ["r²SCAN single point with electric field gradients (9 atoms, 2,304 k-points): 27 s on 16 vCPUs (AMD EPYC).", "r²SCAN single point with electric field gradients (9 atoms, 1,125 k-points): 41 s on 4 vCPUs (AMD EPYC).", "r²SCAN single point (9 atoms, 576 k-points): 36 s on 4 vCPUs (AMD EPYC).", "Together these used 12 vCPU-minutes."]}}